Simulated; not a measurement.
{"series": "Reduction of Cu(III) with n × fluoride, at a net charge of +3 − n, to Cu(II), with no proton", "what_changes": "the number of ligands, n", "about": "These values are gathered from the members' own records, and the series may have further members that aren't given here. A pair of members is compared in the methods that have both. The methods disagree on it if two put it in opposite orders, each by more than any stated margin, and it's otherwise too close to tell if one is within that margin. Signs are counted likewise. A percentage is null where the mean size is within the margin. Agreement between methods doesn't show that they're right.", "quantities": [{"quantity": "standard potential against the hydrogen electrode, in V, with 12 outer waters", "methods_and_checks": ["Single points in def2-TZVPD and SMD water, with any CCSD(T) in a local approximation (DLPNO) and near its basis limit, on B3LYP-D4's structures and vibrations of the lowest forms that a learned potential proposed, at 25 °C. Any CCSD(T) has ωB97M-V's outer waters. All methods share their arrangements, which scatter by about 6 kJ/mol a solute, so small differences between members may be chance. Against 76 potentials that were measured, or follow from measured constants, ωB97M-V's values with 12 outer waters were 0.20 V off on average (34% of their mean size), with a mean error of +0.12. The other methods' average misses were: PBE0-D3(BJ) 0.19, r²SCAN-D4 0.31, CCSD(T) 0.08 (on 12). Between like-charged cases that differ only in the ion or the ligand, the 104 changes were off by 35% of their measured mean size, and 96% of the 83 of 0.2 V or more had the right sign. Within one oxidation state, the 46 changes were off by 14% of their measured mean size, and 100% of the 35 of 0.2 V or more had the right sign. The check of ωB97M-V, whose marks were 0.3 V, 50% and 85%, was passed."], "members": [{"member": "n = 1", "note": "[CuF(H₂O)₅]²⁺ + e⁻ ⇌ [CuF(H₂O)₅]⁺. Its record lists a doubt.", "ωB97M-V": 2.81, "PBE0-D3(BJ)": 2.64, "r²SCAN-D4": 1.82}, {"member": "n = 2", "note": "[CuF₂(H₂O)₄]⁺ + e⁻ ⇌ [CuF₂(H₂O)₄]. Its record lists a doubt.", "ωB97M-V": 2.61, "PBE0-D3(BJ)": 2.44, "r²SCAN-D4": 1.61}, {"member": "n = 3", "note": "[CuF₃(H₂O)₃] + e⁻ ⇌ [CuF₃(H₂O)₃]⁻.", "ωB97M-V": 2.84, "PBE0-D3(BJ)": 2.75, "r²SCAN-D4": 1.94}, {"member": "n = 4", "note": "[CuF₄(H₂O)₂]⁻ + e⁻ ⇌ [CuF₄(H₂O)]²⁻ + H₂O.", "ωB97M-V": 2.52, "PBE0-D3(BJ)": 2.45, "r²SCAN-D4": 1.61}], "agreement": {"margin": 0.05, "all methods": {"on_each_member's_sign": {"agree": 4, "disagree": 0}, "on_each_pair's_order": {"agree": 4, "disagree": 0, "too_close_to_tell": 2}}, "PBE0-D3(BJ) against ωB97M-V": {"on_each_member's_sign": {"agree": 4, "disagree": 0}, "on_each_pair's_order": {"agree": 4, "disagree": 0, "too_close_to_tell": 2}, "mean_difference": -0.125, "mean_absolute_difference_as_percent_of_the_mean_size": 4.6, "mean_absolute_difference_in_changes_between_members_as_percent_of_their_mean_size": 32.8}, "r²SCAN-D4 against ωB97M-V": {"on_each_member's_sign": {"agree": 4, "disagree": 0}, "on_each_pair's_order": {"agree": 4, "disagree": 0, "too_close_to_tell": 2}, "mean_difference": -0.95, "mean_absolute_difference_as_percent_of_the_mean_size": 35.3, "mean_absolute_difference_in_changes_between_members_as_percent_of_their_mean_size": 32.8}}}, {"quantity": "standard potential against the hydrogen electrode, in V, with no outer waters", "methods_and_checks": ["Single points in def2-TZVPD and SMD water, with any CCSD(T) in a local approximation (DLPNO) and near its basis limit, on B3LYP-D4's structures and vibrations of the lowest forms that a learned potential proposed, at 25 °C. Each species' form was chosen by ωB97M-V, allowing for outer waters, and so needn't be its lowest without them, or in another method. Against 76 potentials that were measured, or follow from measured constants, ωB97M-V's values with no outer waters were 0.47 V off on average (83% of their mean size), with a mean error of +0.43. The other methods' average misses were: PBE0-D3(BJ) 0.36, r²SCAN-D4 0.27, LC-ωPBE-D3(BJ) 0.44, CCSD(T) 0.29 (on 12). Between like-charged cases that differ only in the ion or the ligand, the 104 changes were off by 29% of their measured mean size, and 99% of the 83 of 0.2 V or more had the right sign. Within one oxidation state, the 46 changes were off by 18% of their measured mean size, and 100% of the 35 of 0.2 V or more had the right sign. The check of ωB97M-V, whose marks were 0.3 V, 50% and 85%, was missed."], "members": [{"member": "n = 1", "note": "[CuF(H₂O)₅]²⁺ + e⁻ ⇌ [CuF(H₂O)₅]⁺. Its record lists a doubt.", "ωB97M-V": 3.39, "PBE0-D3(BJ)": 3.03, "r²SCAN-D4": 2.28, "LC-ωPBE-D3(BJ)": 3.21}, {"member": "n = 2", "note": "[CuF₂(H₂O)₄]⁺ + e⁻ ⇌ [CuF₂(H₂O)₄]. Its record lists a doubt.", "ωB97M-V": 3.02, "PBE0-D3(BJ)": 2.66, "r²SCAN-D4": 1.93, "LC-ωPBE-D3(BJ)": 2.84}, {"member": "n = 3", "note": "[CuF₃(H₂O)₃] + e⁻ ⇌ [CuF₃(H₂O)]⁻ + 2 H₂O.", "ωB97M-V": 2.66, "PBE0-D3(BJ)": 2.39, "r²SCAN-D4": 1.59, "LC-ωPBE-D3(BJ)": 2.62}, {"member": "n = 4", "note": "[CuF₄(H₂O)₂]⁻ + e⁻ ⇌ [CuF₄]²⁻ + 2 H₂O.", "ωB97M-V": 2.33, "PBE0-D3(BJ)": 2.06, "r²SCAN-D4": 1.25, "LC-ωPBE-D3(BJ)": 2.31}], "agreement": {"margin": 0.05, "all methods": {"on_each_member's_sign": {"agree": 4, "disagree": 0}, "on_each_pair's_order": {"agree": 6, "disagree": 0}}, "PBE0-D3(BJ) against ωB97M-V": {"on_each_member's_sign": {"agree": 4, "disagree": 0}, "on_each_pair's_order": {"agree": 6, "disagree": 0}, "mean_difference": -0.315, "mean_absolute_difference_as_percent_of_the_mean_size": 11.1, "mean_absolute_difference_in_changes_between_members_as_percent_of_their_mean_size": 10.2}, "r²SCAN-D4 against ωB97M-V": {"on_each_member's_sign": {"agree": 4, "disagree": 0}, "on_each_pair's_order": {"agree": 6, "disagree": 0}, "mean_difference": -1.09, "mean_absolute_difference_as_percent_of_the_mean_size": 38.2, "mean_absolute_difference_in_changes_between_members_as_percent_of_their_mean_size": 3.7}, "LC-ωPBE-D3(BJ) against ωB97M-V": {"on_each_member's_sign": {"agree": 4, "disagree": 0}, "on_each_pair's_order": {"agree": 6, "disagree": 0}, "mean_difference": -0.105, "mean_absolute_difference_as_percent_of_the_mean_size": 3.7, "mean_absolute_difference_in_changes_between_members_as_percent_of_their_mean_size": 17.5}}}]}